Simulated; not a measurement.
{"step": "SiCl3CH3* → SiCl2CH3* + Cl*", "face": "NbSi₂(10-12)", "about": "Part of a network of reactions for the thermal atomic layer deposition of NbSi2 on itself. The slab was cut from the crystal at rev-vdW-DF2's lattice (a = 4.810, c = 6.607 Å), and is 7.6 Å thick, with its lowest 52% of atoms held and Si outermost. In rev-vdW-DF2 it had the lowest surface energy, by only 1 to 3%, of 24 endings of 6 low-index faces that aren't polar, each in its smallest cell, at chemical potentials midway between those of the film's equilibria with its two neighbouring solids. In rev-vdW-DF2's tests of this slab with Cl, CO and an adatom, a finer k-mesh than the energies' moved an energy of adsorption by up to 0.006 eV (0.5%), a wider cell (where the site was the same) by 0.01 eV (1.0%), and more held layers by 0.03 eV (2.5%), where the percentages are of those energies' mean size.", "method": "Plane-wave PAW DFT in our DFT code. rev-vdW-DF2 made the structures and vibrations, from starts that learned potentials proposed, and r²SCAN+rVV10, optB88-vdW and RPBE are single points on those structures. optB88-vdW is close kin to rev-vdW-DF2, so their agreement shows little, and RPBE has no dispersion, so it binds large fragments too weakly. A star marks what is adsorbed. Each fragment is alone in its cell on a clean face, where a film that grows is crowded and rough. Energies are electronic, with no zero-point energy unless they say so. The slab is Nb27Si60, with its lowest 45 atoms held, in a cell of 1.53 nm² by 25 Å, with a dipole correction. Its k-mesh is 2×2 shifted for structures and 3×3 shifted for energies, which are extrapolated from a Gaussian smearing of 0.2 eV. Each energy had a search for lower electronic states. rev-vdW-DF2's also tested for a magnet, and the other methods have spin only where it found one. Wavenumbers are with the slab held still, so by the reduced mass the stretch of a bond to one of its atoms is too low, by up to about half where that atom is much the lighter. Reactants and products are each at their lowest found, and apart, from runs that aren't among those timed here. For a metal complex that any cycle doses, a whole silane, H2, O2, O3 and N2O, that is only among the forms in which it lands from the gas. Free molecules and solids were relaxed in rev-vdW-DF2 too, in cells and meshes of their own, and each method has one cutoff for them and the slab. Atoms count as bonded within 1.22 times the sum of their covalent radii plus 0.1 Å, and hollows of different stacking aren't told apart.", "search": "The learned potential PET-MAD began 18 scans and 40 guesses with the bonds half made, and refined the lowest, which it also tried at 24 other places. Another learned potential climbed from 32 copies of the lowest tops. DFT tried 3 of the lowest paths, and a lower one may exist. Moves between sites and conformers are taken to be faster than the step. One calculator jumped between all these structures, which is the likely cause of any warning on its trajectory's energy.", "known_errors": ["Against 15 barriers of small molecules on Ru, Rh, Ir and NiAl, derived from measurements (three are those of functionals that match molecular beams, one of them RPBE), the mean absolute error was 0.41 eV (46% of the mean size) in rev-vdW-DF2, 0.50 (55%) in r²SCAN+rVV10, 0.35 (39%) in optB88-vdW and 0.16 (18%) in RPBE. On average rev-vdW-DF2 put the 7 from the gas 0.56 eV (77%) too low, the 5 splittings on the surface 0.29 eV (31%) too low and the 3 recombinations 0.28 eV (22%) too high. In rev-vdW-DF2, 29 differences between them of over 0.2 eV (0.87 on average) were 58% off, and 86% had the right sign. So rev-vdW-DF2 missed our pass mark (0.2 eV and 25%, with differences under 50% off and 85% right in sign). RPBE met it. Trends between faces are barely tested. No measured case had a halogen, a precursor or a large ligand, or was on Mo or a silicide.", "A random 162 steps were searched again on PET-MAD alone, about three times as hard and from another seed. In rev-vdW-DF2 its top was over 0.1 eV lower (about 14% of a typical barrier) in 24, and that much higher in 11. Only 10 of the lower ones were converged saddles that lead to the products, and those were at most 0.5 eV lower.", "As a test of the program alone, VASP made r²SCAN+rVV10 single points on the same structures for 1099 steps of smaller fragments without spin. Its barriers differed from our DFT code's by a mean 0.004 eV (0.6% of their mean size), and by at most 0.03."], "outcome": "The top is a saddle that was converged on DFT's forces, with a negative curvature along its mode. DFT relaxations from its two sides gave the structures before and after it. Those could stop at 0.05 eV/Å, so either may be a shelf and no true minimum.", "top_above_the_reactants_eV": {"rev-vdW-DF2": 0.53, "r²SCAN+rVV10": 0.62, "optB88-vdW": 0.57, "RPBE": 0.86, "range": "0.33 eV, 51% of their mean size (0.09 eV without RPBE)"}, "top_above_the_free_molecule_eV": {"rev-vdW-DF2": 0.1, "r²SCAN+rVV10": 0.18, "optB88-vdW": 0.03, "RPBE": 1.06, "range": "1.03 eV, 301% of their mean size (0.15 eV without RPBE)", "signs": "too near zero to tell"}, "reaction_energy_eV": {"rev-vdW-DF2": -0.92, "r²SCAN+rVV10": -0.99, "optB88-vdW": -0.85, "RPBE": -0.38, "range": "0.61 eV, 78% of their mean size (0.14 eV without RPBE)", "signs": "agree"}, "rates": {"about": "By transition-state theory, at kT/h over the highest in free energy of the top and the two sides, with no tunnelling, diffusion or count of equivalent paths. Where two fragments meet, a constant is per site, and is to be multiplied by both coverages. The adsorbate's atoms vibrate harmonically on a rigid slab, with imaginary modes and those under 50 cm⁻¹ raised to that, which understates the entropy of what is loosely bound.", "°C": [200, 300, 400], "forward": {"rev-vdW-DF2_zero_point_change_to_the_top_eV": -0.01, "rev-vdW-DF2_prefactor_over_the_top_at_300_°C_per_s": "1.1e+12", "log10_rate_constant_per_s": {"rev-vdW-DF2": [6.6, 7.5, 8.2], "r²SCAN+rVV10": [5.6, 6.7, 7.5], "optB88-vdW": [6.1, 7.2, 7.9], "RPBE": [3.0, 4.6, 5.7], "range": [3.6, 2.9, 2.5], "range_without_RPBE": [1.0, 0.8, 0.7]}}, "backward": {"rev-vdW-DF2_zero_point_change_to_the_top_eV": 0.0, "rev-vdW-DF2_prefactor_over_the_top_at_300_°C_per_s": "4.1e+12", "log10_rate_constant_per_s": {"rev-vdW-DF2": [-2.8, -0.1, 1.8], "r²SCAN+rVV10": [-4.5, -1.5, 0.6], "optB88-vdW": [-2.5, 0.1, 2.0], "RPBE": [-0.6, 1.7, 3.4], "range": [3.9, 3.2, 2.8], "range_without_RPBE": [2.0, 1.6, 1.4]}}, "from_the_gas": {"about": "Of an ideal gas that is trapped at every collision, and then either leaves or takes this step, on 15 sites a nm².", "collisions_per_site_and_s_at_10_Pa": [6600.0, 6000.0, 5500.0], "log10_chance_per_collision": {"rev-vdW-DF2": [-5.6, -5.2, -4.9], "r²SCAN+rVV10": [-6.5, -5.9, -5.5], "optB88-vdW": [-4.8, -4.6, -4.4], "RPBE": [-15.8, -13.7, -12.1], "range": [11.0, 9.1, 7.7], "range_without_RPBE": [1.7, 1.3, 1.1]}}}, "in_rev-vdW-DF2": {"apart": {"SiCl3CH3*": "no bond to the slab", "SiCl2CH3*": "Si to 1 Si; Cl to 1 Nb", "Cl*": "Cl to 1 Nb and 1 Si"}, "along_the_path": {"before": {"eV_against_the_top_on_the_structures_mesh": -0.45, "parting_Si5–Cl7_Å": 2.05, "bonded": "no bond to the slab"}, "top": {"eV_against_the_top_on_the_structures_mesh": 0.0, "parting_Si5–Cl7_Å": 2.22, "bonded": "Si to 1 Si; Cl to 1 Nb"}, "after": {"eV_against_the_top_on_the_structures_mesh": -0.84, "parting_Si5–Cl7_Å": 3.83, "bonded": "Si to 1 Si; Cl to 1 Nb and 1 Si"}}, "at_the_top": {"bonds_to_the_slab_Å": {"Si5–Si(s)": [2.84], "Cl7–Nb(s)": [2.74]}, "own_bonds_Å": {"C1–H2": 1.1, "C1–H3": 1.1, "C1–H4": 1.1, "C1–Si5": 1.87, "Si5–Cl6": 2.1, "Si5–Cl7": 2.22, "Si5–Cl8": 2.1}, "bader_charge_e": -0.27, "bader_charges_e": {"C1": -0.69, "H2": 0.03, "H3": 0.03, "H4": 0.03, "Si5": 2.52, "Cl6": -0.73, "Cl7": -0.71, "Cl8": -0.73}, "work_function_eV": {"clean": 4.98, "with_it": 4.81}, "d_band_centre_of_the_bonded_atoms_when_clean_eV": 0.64, "largest_move_of_a_slab_atom_Å": 0.14, "wavenumbers_cm-1": "107i 20 35 53 69 76 118 132 173 223 226 241 304 439 510 682 794 803 1242 1402 1403 2949 3034 3038", "structure_Å": "C1 0.00 0.00 4.60; H2 0.36 -0.82 5.24; H3 0.58 0.91 4.83; H4 -1.06 0.19 4.81; Si5 0.23 -0.48 2.81; Cl6 -1.01 -2.17 2.66; Cl7 -0.62 1.41 2.01; Cl8 2.30 -0.82 2.76; Si(s) 0.51 -0.90 0.01; Nb(s) -1.09 1.10 -0.67"}}, "notes": ["SiCl3CH3* is taken as it lands from the gas, with no full bond from its Si to the slab. A form with one may be much lower, and may be the one in which it lands on another face.", "In RPBE the reactant lies above the free molecule at this structure, so that method's rates here mean little."], "run_times": ["a search for a fragment's poses with the learned potential PET-MAD (95 atoms): 531 s on 16 vCPUs (Intel Xeon).", "a search for a step's saddles with the learned potential PET-MAD (95 atoms): 1,104 s on 16 vCPUs (Intel Xeon).", "rev-vdW-DF2 search for a saddle and its ends in our DFT code, with the learned potential PET-MAD choosing the steps, 2 runs (95 atoms): 503 to 585 s each on 16 vCPUs (AMD EPYC).", "rev-vdW-DF2 relaxation of a slab in our DFT code (87 atoms): 33 s on 16 vCPUs (AMD EPYC).", "rev-vdW-DF2 single point on a slab in our DFT code, with a search for lower electronic states, 3 runs (87 to 95 atoms): 16 to 203 s each on 16 vCPUs (AMD EPYC).", "r²SCAN+rVV10 single point on a slab in our DFT code, with a search for lower electronic states, 2 runs (87 to 95 atoms): 89 to 130 s each on 16 vCPUs (AMD EPYC).", "optB88-vdW single point on a slab in our DFT code, with a search for lower electronic states, 2 runs (87 to 95 atoms): 48 to 55 s each on 16 vCPUs (AMD EPYC).", "RPBE single point on a slab in our DFT code, with a search for lower electronic states, 2 runs (87 to 95 atoms): 24 to 66 s each on 16 vCPUs (AMD EPYC, Intel Xeon).", "searches for saddles and their ends with a learned potential, and not DFT (95 atoms): 32 s on one shared H100.", "rev-vdW-DF2 force constants of an adsorbate by finite differences in our DFT code, 2 runs (95 atoms): 331 to 1,009 s each on 16 vCPUs (AMD EPYC, Intel Xeon)."]}